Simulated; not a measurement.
{"formula": "SrGe4O9", "space_group": "P321", "property": "core-level shift in X-ray photoemission", "of": {"line": "Sr 3d", "reference": "strontium, in space group 225"}, "method": {"name": "r²SCAN without spin–orbit coupling, with a core electron taken out of one atom in a supercell of 84 atoms, and the valence electrons relaxed (ΔSCF). Our own script subtracts the reference crystal's result", "program": "VASP 6.6.1, with our DFT code and pydefect 0.10.1 for a charged supercell's images", "known_error": "In our tests on 16 lines of oxides with a gap, 11 shifts were 0.4 to 1.5 eV above the measured ones, by 1.1 on average, and the others, which were Ti's and those of the narrow-gap Bi₂O₂Se, were up to 0.8 below them."}, "notes": ["The hole leaves the supercell charged. The screening part includes a correction of +0.63 eV for its periodic images, with the electrons' permittivity of 3.2 that our DFT code gives in r²SCAN.", "Counted from the valence band's top, as the known error's measurements of such crystals are too, a shift tells as much of that top as of the atom's charge. Counted from the Fermi level, as most spectra are, the line would lie higher by up to that top's real distance from the conduction band. The top is r²SCAN's, whose error differs between kinds of state, so a small shift between two crystals with unlike tops may be the functional's.", "A positive shift is a higher binding energy than the reference's. The initial-state part is from the level's depth in the ground state, and the screening part is positive where the hole is screened less well than in the reference. Satellites, vibrations and surfaces are left out.", "The level's depth is from the crystal's own cell, and the screening part from two runs of the supercell with the same settings, with the hole and without. There the hole's atom is a species of its own, and the others may have softer PAW files.", "The reference was calculated at its measured structure.", "The remaining notes are on the crystal's structure and ground state.", "The gap in r²SCAN is typically 20 to 30% too narrow, by our tests."], "values": {"binding_energy_from_the_valence_band_top_eV": 131.84, "binding_energy_shift_eV": -2.36, "initial_state_part_eV": -4.58, "screening_part_eV": 2.22, "counted_from": "the valence band's top", "reference_counted_from": "the Fermi level"}, "structure": {"cell": {"a": 11.376, "c": 4.77}, "sites": [["Sr", "3e", 0.3273, 0, 0], ["Ge", "1a", 0, 0, 0], ["Ge", "2d", "1/3", "2/3", 0.1077], ["Ge", "3f", 0.8204, 0, 0.5], ["Ge", "6g", 0.1499, 0.659, 0.6008], ["O", "3f", 0.5111, 0, 0.5], ["O", "6g", 0.0608, 0.1545, 0.237], ["O", "6g", 0.1101, 0.785, 0.7057], ["O", "6g", 0.1799, 0.5776, 0.8787], ["O", "6g", 0.2499, 0.5106, 0.3287]], "relaxed_in": "r²SCAN", "starting_structure": "a measured one from the Crystallography Open Database"}, "ground_state": {"method": "r²SCAN", "program": "our DFT code", "energy_above_hull_meV_per_atom": 0, "magnetic_order": "none"}, "run_times": {"this_property": ["Our DFT code, r²SCAN DFPT permittivity and Born charges with their ground state (42 atoms, 20 k-points, 20-point k-mesh for the density and further k-points of its own for the field's response): 41 s on 16 vCPUs (AMD EPYC).", "pydefect, image-charge correction: 2 s on 4 vCPUs (AMD EPYC).", "Its runs, timed or not, include those on its reference."]}}